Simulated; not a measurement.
{"formula": "MgSe", "space_group": "F-43m", "property": "point defect", "of": {"defect": "O on Se's site"}, "method": {"name": "DD-RSH-CAM supercell at one k-point, with the atoms held where r²SCAN+rVV10 left them after a search in PBEsol, and corrected for its size", "program": "VASP 6.6.1, with our DFT code for the band gap and the permittivities, and pydefect 0.10.1 for the correction"}, "notes": ["Charges from +2 to −2 were calculated, in a supercell of 54 atoms whose images lie 12.6 Å apart. There, at one mean-value k-point, away from Γ, VASP relaxed 16 defect structures with PBEsol, and then, with r²SCAN+rVV10, the best at each charge that the defect held. A relaxation stops, often at its first step in the second functional, once it is predicted to gain under 4 meV more in the first or 8 meV in the second, and that gain is counted. One that runs out of steps may have up to 50 meV left. The size correction (after Kumagai and Oba) uses a static permittivity of 6.6.", "An electron that might trap itself beside it wasn't sought. Only the nearest neighbours are listed, so longer bonds may be left out.", "The remaining notes are on the crystal's structure and ground state.", "The gap in r²SCAN+rVV10 is typically 20 to 30% too narrow, by our tests."], "caution": "Some of these results are doubtful; see the notes after them.", "values": {"host_band_gap_eV": 4.62, "stable_charges": [1, 0, -1], "transition_levels": [{"charges": "+1/0", "above_valence_band_eV": 0.42, "below_conduction_band_eV": 4.2}, {"charges": "0/-1", "above_valence_band_eV": 4.59, "below_conduction_band_eV": 0.03}]}, "structure": {"cell": {"a": 5.928}, "sites": [["Mg", "4a", 0, 0, 0], ["Se", "4c", 0.25, 0.25, 0.25]], "relaxed_in": "r²SCAN+rVV10", "starting_structure": "a calculated one from the Open Quantum Materials Database"}, "ground_state": {"method": "r²SCAN+rVV10", "program": "our DFT code", "energy_above_hull_meV_per_atom": 24, "magnetic_order": "none"}, "notes_on_the_results": {"notes": ["VASP then ran DD-RSH-CAM on five of the defect's structures and on the perfect cell, with the atoms held. Those are the states that were stable in r²SCAN or might become so, and the hybrid hasn't tested any other charge. The valence-band top is the perfect cell's highest level, moved by r²SCAN's step from its k-point to the true top, and the gap of 4.6 eV is DD-RSH-CAM's by our DFT code. DD-RSH-CAM's share of exact exchange falls from 100% at short range to 24% at long range, which is the inverse of the crystal's electronic permittivity, and is half way between at 0.4 Å.", "As the Fermi level rises through the gap, the defect's charge goes from +1 to 0, then −1. (+1/0) lies 0.42 eV above the valence-band top and 4.20 eV below the conduction-band bottom. (0/−1) lies 4.59 eV above the valence-band top and 0.03 eV below the conduction-band bottom.", "Counting from the valence-band top, the study from r²SCAN+rVV10's energies, in HSE06's gap of 3.7 eV, has (+1/0) at 0.32 eV. That puts (+1/0) 3.34 eV below HSE06's conduction-band bottom. That study's energy at a charge of +1 isn't plain r²SCAN's, whose self-interaction tends to spread a carrier. The trapped hole's energy is taken from its orbital, as calculated in the same structure without that carrier.", "At a charge of 0, it has 4 Mg at 2.11 Å, where Se had 4 Mg at 2.57 Å. At a charge of −1, with one unpaired electron and 50% of the atoms' spin on four Mg and two Se, it has 4 Mg at 2.07 Å, where Se had 4 Mg at 2.57 Å. At a charge of +1, with one unpaired electron and 78% of the atoms' spin on two Se, it has 4 Mg at 2.06 to 2.12 Å, where Se had 4 Mg at 2.57 Å.", "At a charge of +2, DD-RSH-CAM leaves a force of 1.2 eV/Å, net of any in the perfect cell, on an atom of a localised state that misses being stable by 0.25 eV, so that state might gain up to some tenths of an eV by relaxing. With self-interaction taken out, the study in r²SCAN traps a hole 0.32 eV from the valence-band top, at a charge of +1. Methods can differ by half an eV or more on such a carrier, even on one structure.", "The level (0/−1) lies so near the conduction-band bottom that the charge −1 may not be stable.", "The remaining notes are on the crystal's structure and ground state.", "The crystal lies 24 meV per atom above another structure of this formula, a measured one (COD 9008673) in space group Fm-3m."], "on_the_method": {"known_error": "This sort of defect wasn't checked systematically, but donors' levels deeper than 0.1 eV were 0.4 eV from measured ones on average, and anion vacancies' 0.2 eV."}}, "run_times": {"this_property": ["Our DFT code, r²SCAN DFPT permittivity and Born charges with their ground state (2 atoms, 6×6×6 k-mesh, further k-points of its own for the field's response): 4 s on 4 vCPUs (AMD EPYC).", "Our DFT code, RPA@r²SCAN dielectric matrix at one q-point with its ground state (2 atoms, 2×2×2 k-mesh, 468 empty bands, 150 eV screening cutoff): 2 s on 4 vCPUs (AMD EPYC).", "Our DFT code, DD-RSH-CAM single point (2 atoms, 5×5×5 k-mesh): 3 s on 16 vCPUs (AMD EPYC).", "Our DFT code, DD-RSH-CAM's screened stand-in single point with band energies (2 atoms, 5×5×5 k-mesh, bands at 2 k-points): 13 s on 16 vCPUs (Intel Xeon).", "Our DFT code, r²SCAN single point, 2 runs (2 atoms): 3 s (9×9×9 k-mesh) and 4 s (6×6×6 k-mesh) on 4 vCPUs (AMD EPYC).", "Our DFT code, r²SCAN single point with band energies, 2 runs (2 atoms, 6×6×6 k-mesh): 3 s (bands at 45 k-points) and 5 s (bands at 2 k-points) on 4 vCPUs (AMD EPYC).", "Our DFT code, HSE06 single point with band energies (2 atoms, 5×5×5 k-mesh, bands at 2 k-points): 7 s on 16 vCPUs (AMD EPYC).", "Our DFT code, r²SCAN single point with band energies (2 atoms, 7×7×7 k-mesh, bands at 4 k-points): 3 s on 4 vCPUs (Intel Xeon 6975P-C).", "Our DFT code, r²SCAN DFPT Γ-point phonons, permittivity and Born charges with their ground state (2 atoms, 6×6×6 k-mesh, further k-points of its own for the field's response): 8 s on 4 vCPUs (Intel Xeon Platinum 8488C).", "pydefect, finite-size charge corrections, 23 runs: 2 to 3 s each on 4 vCPUs (AMD EPYC), summing to 55 s.", "Its runs, timed or not, include those on the perfect crystal, and the semilocal search for the defect's structures."]}}